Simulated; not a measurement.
{"subject": "A step of wet etching: the Si–Si bond of Si(SiH₃)F₂–SiH₃, attacked in water by F⁻ with NH₄⁺, with 3 further water molecules", "context": "The cluster is a free molecule that stands for one site of silicon, with no lattice to hold it. The etchant is met in ammonium fluoride. Clusters and etchants are crossed systematically, so this needn't be a workable etch, and one step's rate isn't a film's etch rate.", "cluster_smiles": "F[Si:1](F)([SiH3])[SiH3:2]", "etchant_smiles": "[F-:3].[NH4+]", "numbered_atoms": "1 is the centre, 2 leaves it, and 3 or an atom like it attacks. Protons on N, O, S and halogens are free to move, so the names are of the starting forms.", "total_charge": 0, "method": {"search": "A learned potential (OrbMol-v2), with a correction for the solvent that we fitted to DFT, searched at random for the complexes, intermediates and saddles, with protons passing directly or by way of the other molecules. It kept only paths on which the named etchant breaks the named bond, though a water may bind the centre too, and which leave the cluster's other bonds whole. So an attack by another of the molecules, on another bond or on a capping group may be faster. Most of that search ran on a quicker network that we taught to copy the potential, which then refined the lowest. All structures are closed shells, so no path by way of radicals, or of the solid's own electrons and holes, was searched.", "structures_and_vibrations": "B3LYP-D4 in PySCF, in a C-PCM continuum of water with SMD's radii (but at least 2 Å for metals), then converged the lowest candidates, followed each saddle downhill to both its ends by relaxations in short steps, and gave the vibrations, by differences of its forces. Its basis is def2-SVP on H to F, and def2-TZVP on heavier atoms without the main groups' f functions, with diffuse functions on N, chalcogens and halogens. Every structure, vibration and energy here is from DFT or beyond. ", "energies": "Final energies are single points by PySCF, in the def2-TZVPD basis with density fitting, in SMD's continuum of water at 25 °C, with SMD18's radii for Br and I and at least 2 Å for each metal. Elements past Kr have def2's scalar-relativistic core potentials, and there is no other relativity, no spin–orbit coupling and no counterpoise correction. The second continuum is C-PCM, with 1.2 times the van der Waals radii (1.32 Å for H, and at least 2.4 Å for metals) and no surface tensions. The values in a vacuum are on the same structures. There most ions with two or more negative charges don't bind their last electrons, which only the basis holds in. CCSD(T) is a composite estimate of its basis limit in a vacuum, with ωB97M-V's solvation energy added: Hartree–Fock in quadruple zeta, MP2's correlation extrapolated from triple and quadruple zeta (both by PySCF), and Psi4's DLPNO-CCSD(T) less its local MP2 in triple zeta, with its normal cut-offs, but for a tight one on pairs and looser ones on triples. The bases are jun-cc-pV(n+d)Z for H, B to F and Al to Cl, cc-pwCVnZ for the d block, and aug-cc-pwCVnZ less its highest diffuse shell for the heavier p block, with core potentials from Cu on. The d block's outer cores and the heavier p block's d shells are correlated, and other cores are frozen. On 14 small reactions of ours, the local approximation was 0.014 eV (0.6% of their mean size) from canonical CCSD(T) on average, and at most 0.04 eV (3%), and bound every complex a little too weakly.", "charges_and_bond_orders": "Charges, Wiberg's bond orders (both in intrinsic atomic orbitals) and frontier levels are ωB97M-V's in SMD. Atoms are numbered by their lines in that point's own structure, and angles are in degrees.", "free_energies": "A free energy adds to each method's energy the zero-point and thermal terms of a rigid rotor and harmonic oscillator, with Grimme's free-rotor entropy for soft modes, at 1 mol/L. Each state is the lowest arrangement that was found for it, with no symmetry number or entropy of conformers, so values are for one bond. Changes of conformer and of hydrogen bonds, the moves of protons away from an intermediate's centre or within the reactants' and products' complexes, and a metal's uptake of water are all taken to be fast.", "barriers_and_rates": "The barrier is the largest rise in free energy along the path, from the separate reactants, their complex, or any intermediate that is reached before that rise's top. B3LYP-D4, with estimated thermal terms, judges which minima off the path are so reached. But where such a minimum seemed deep enough to raise the barrier, and its way in lay within about 30 kJ/mol of that top, ωB97M-V at 25 °C settles it for all methods. Every method's barrier is along the path that is lowest by ωB97M-V, which needn't be its own lowest. Rates are Eyring's, with no tunnelling or recrossing. The continuum is that of pure water at 25 °C at every temperature, which is a rough stand-in for a hot or concentrated bath, and its own entropy is counted in the energy. Bringing molecules together costs a gas's entropy here, so a barrier from the separate reactants probably grows too fast with temperature, by roughly 15 kJ/mol in 100 K, and these rates give no reliable activation energy."}, "known_errors": "These calculations missed their check against measurements, in every method. On 31 measured rates of molecules in water, ωB97M-V's barriers are 13 kJ/mol (17%) off on average, which is over a hundredfold in rate. It orders 49 of 53 clearly different pairs of molecules' rates rightly, but its differences are about as far off as the measured ones are large. Against 19 etch rates of Si, Ge and their compounds, each taken as one site's barrier, it's 27 kJ/mol (30%) off, and orders only 16 of 21 clear pairs rightly, so it doesn't predict selectivities. Its 22 activation energies are 30 kJ/mol (51%) too low on average. No molecule tested an oxidation, fluoride's attack on Si, or any bond of Si or Ge but Si–O, and nothing tested HfO₂, ZrO₂, a low-k film or any III–V compound but AlN. For Si–Si and Si–H bonds, ωB97M-V's barriers are 4 kJ/mol (5%) off on average against five etch rates of silicon, in baths with no oxidant. In our own tests, three new searches in place of the one, with an earlier and less thorough way of following them up, moved 102 barriers by 4 kJ/mol (6%) on average, 13 of them by over 10, and by at most 26. Converging and vibrating the structures again in a triple-zeta basis on every atom moved 21 smaller cases' barriers by 1.2 kJ/mol (1.4%) on average, and by at most 4. The forces leave out the grid's response. Adding it, on a finer grid, moved 34 structures' free energies by 0.3 kJ/mol on average (0.4% of a typical barrier), and by at most 3.", "separate_reactants": {"about": "The zero of every level is the cluster alone at 1 mol/L, and the etchant together with its waters at 1 mol/L, each in the continuum. That leaves out the coming together of F⁻ and NH₄⁺ from a dilute bath, whose free energy is −6 kJ/mol by ωB97M-V at 1 mol/L, from three waters round each. The etchant's waters are arranged as in a further search, for forms with fewer hydrogen bonds, whose softer vibrations lower the free energy. ", "cluster": {"centre": "Si2", "centre's_charge": 1.17, "centre's_neighbours": [{"atoms": "Si2–Si5", "group": "SiH₃, which leaves", "length_ang": 2.356, "bond_order": 0.94, "charge": 0.35}, {"atoms": "Si2–F1", "group": "F", "length_ang": 1.63, "bond_order": 0.62, "charge": -0.58, "hydrogen_bonds_accepted": 0, "angle_from_the_leaving_atom": 108}, {"atoms": "Si2–F3", "group": "F", "length_ang": 1.63, "bond_order": 0.62, "charge": -0.58, "hydrogen_bonds_accepted": 0, "angle_from_the_leaving_atom": 108}, {"atoms": "Si2–Si4", "group": "SiH₃", "length_ang": 2.356, "bond_order": 0.94, "charge": 0.35, "angle_from_the_leaving_atom": 120}], "highest_filled_eV": -9.652, "lowest_empty_eV": 0.825}, "etchant_with_its_waters": {"molecules": "F⁻ + NH₄⁺ + 3 H₂O", "highest_filled_eV": -11.274, "imaginary_modes_counted_as_real_per_cm": ["50i", "33i", "23i", "15i"]}}, "mechanism": "associative: the centre takes a new group, and the bond breaks afterwards", "lowest_path_found": [{"point": "the reactants' complex", "molecules": "Si₃H₆F₂ + F⁻ + NH₄⁺ + 3 H₂O", "free_energy_at_25_C_kJ_per_mol": {"ωB97M-V": 34.4, "PBE0-D3(BJ)": 36.6, "r²SCAN-D4": 33.7, "LC-ωPBE-D3(BJ)": 39.5, "CCSD(T)": 43.6, "ωB97M-V in C-PCM": 29.3}, "energy_without_thermal_terms_by_ωB97M-V_kJ_per_mol": -41.5, "centre": "Si2", "centre's_charge": 1.15, "centre's_neighbours": [{"atoms": "Si2–Si5", "group": "SiH₃, which leaves", "length_ang": 2.348, "bond_order": 0.94, "charge": 0.36}, {"atoms": "Si2–F1", "group": "F", "length_ang": 1.633, "bond_order": 0.61, "charge": -0.59, "hydrogen_bonds_accepted": 0, "angle_from_the_leaving_atom": 111}, {"atoms": "Si2–F3", "group": "F", "length_ang": 1.652, "bond_order": 0.58, "charge": -0.61, "hydrogen_bonds_accepted": 0, "angle_from_the_leaving_atom": 105}, {"atoms": "Si2–Si4", "group": "SiH₃", "length_ang": 2.348, "bond_order": 0.94, "charge": 0.36, "angle_from_the_leaving_atom": 123}], "imaginary_modes_counted_as_real_per_cm": ["14i"]}, {"point": "held point 1", "what": "No lower saddle was found for this part, in which Si2–F6 forms. In its place this is the structure relaxed with Si2–F6 held apart, from which DFT falls to the bonded side when it's let go.", "force_left_on_that_bond_eV_per_ang": 0.09, "free_energy_at_25_C_kJ_per_mol": {"ωB97M-V": 36.8, "PBE0-D3(BJ)": 38.9, "r²SCAN-D4": 35.2, "LC-ωPBE-D3(BJ)": 40.1, "CCSD(T)": 43.4, "ωB97M-V in C-PCM": 35.0}, "energy_without_thermal_terms_by_ωB97M-V_kJ_per_mol": -35.3, "centre": "Si2", "centre's_charge": 1.17, "centre's_neighbours": [{"atoms": "Si2–Si5", "group": "SiH₃, which leaves", "length_ang": 2.354, "bond_order": 0.94, "charge": 0.35}, {"atoms": "Si2–F1", "group": "F", "length_ang": 1.633, "bond_order": 0.62, "charge": -0.59, "hydrogen_bonds_accepted": 0, "angle_from_the_leaving_atom": 108}, {"atoms": "Si2–F3", "group": "F", "length_ang": 1.637, "bond_order": 0.61, "charge": -0.59, "hydrogen_bonds_accepted": 0, "angle_from_the_leaving_atom": 106}, {"atoms": "Si2–Si4", "group": "SiH₃", "length_ang": 2.353, "bond_order": 0.94, "charge": 0.36, "angle_from_the_leaving_atom": 124}, {"atoms": "Si2–F6", "group": "F", "length_ang": 3.277, "bond_order": 0, "charge": -0.67, "hydrogen_bonds_accepted": 3, "angle_from_the_leaving_atom": 64}]}, {"point": "intermediate 1", "what": "an adduct", "molecules": "Si₃H₆F₃⁻ + NH₄⁺ + 3 H₂O", "free_energy_at_25_C_kJ_per_mol": {"ωB97M-V": -1.8, "PBE0-D3(BJ)": 3.5, "r²SCAN-D4": 0.7, "LC-ωPBE-D3(BJ)": 5.3, "CCSD(T)": 8.5, "ωB97M-V in C-PCM": -6.0}, "energy_without_thermal_terms_by_ωB97M-V_kJ_per_mol": -78.4, "centre": "Si2", "centre's_charge": 1.2, "centre's_neighbours": [{"atoms": "Si2–Si5", "group": "SiH₃, which leaves", "length_ang": 2.356, "bond_order": 0.92, "charge": 0.3}, {"atoms": "Si2–F1", "group": "F", "length_ang": 1.663, "bond_order": 0.58, "charge": -0.6, "hydrogen_bonds_accepted": 0, "angle_from_the_leaving_atom": 119}, {"atoms": "Si2–F3", "group": "F", "length_ang": 1.777, "bond_order": 0.43, "charge": -0.63, "hydrogen_bonds_accepted": 1, "angle_from_the_leaving_atom": 93}, {"atoms": "Si2–Si4", "group": "SiH₃", "length_ang": 2.352, "bond_order": 0.92, "charge": 0.33, "angle_from_the_leaving_atom": 125}, {"atoms": "Si2–F6", "group": "F", "length_ang": 1.777, "bond_order": 0.43, "charge": -0.63, "hydrogen_bonds_accepted": 1, "angle_from_the_leaving_atom": 88}]}, {"point": "saddle 1", "what": "Between the two ends of its descents, Si2–O9 forms and Si2–Si5 breaks.", "unstable_mode_per_cm": "47i", "that_mode_mostly_changes": ["Si2–Si5", "Si2–O9"], "free_energy_at_25_C_kJ_per_mol": {"ωB97M-V": 59.6, "PBE0-D3(BJ)": 73.1, "r²SCAN-D4": 63.8, "LC-ωPBE-D3(BJ)": 87.7, "CCSD(T)": 72.0, "ωB97M-V in C-PCM": 54.1}, "energy_without_thermal_terms_by_ωB97M-V_kJ_per_mol": -13.0, "centre": "Si2", "centre's_charge": 1.61, "centre's_neighbours": [{"atoms": "Si2–Si5", "group": "SiH₃, which leaves", "length_ang": 3.491, "bond_order": 0.11, "charge": -0.27}, {"atoms": "Si2–F1", "group": "F", "length_ang": 1.622, "bond_order": 0.61, "charge": -0.59, "hydrogen_bonds_accepted": 0, "angle_from_the_leaving_atom": 179}, {"atoms": "Si2–F3", "group": "F", "length_ang": 1.617, "bond_order": 0.62, "charge": -0.58, "hydrogen_bonds_accepted": 0, "angle_from_the_leaving_atom": 78}, {"atoms": "Si2–Si4", "group": "SiH₃", "length_ang": 2.319, "bond_order": 0.94, "charge": 0.35, "angle_from_the_leaving_atom": 71}, {"atoms": "Si2–F6", "group": "F", "length_ang": 1.608, "bond_order": 0.63, "charge": -0.57, "hydrogen_bonds_accepted": 0, "angle_from_the_leaving_atom": 78}, {"atoms": "Si2–O9", "group": "OH₂", "length_ang": 2.966, "bond_order": 0.06, "charge": -0.81, "hydrogen_bonds_accepted": 0, "angle_from_the_leaving_atom": 102}]}, {"point": "intermediate 2", "what": "an intermediate with the bond broken and a new group on the centre", "molecules": "Si₂H₅OF₃ + SiH₃⁻ + NH₄⁺ + 2 H₂O", "free_energy_at_25_C_kJ_per_mol": {"ωB97M-V": 53.3, "PBE0-D3(BJ)": 59.1, "r²SCAN-D4": 48.5, "LC-ωPBE-D3(BJ)": 76.1, "CCSD(T)": 68.6, "ωB97M-V in C-PCM": 49.5}, "energy_without_thermal_terms_by_ωB97M-V_kJ_per_mol": -16.0, "centre": "Si2", "centre's_charge": 1.66, "centre's_neighbours": [{"atoms": "Si2–Si5", "group": "SiH₃, which leaves", "length_ang": 5.994, "bond_order": 0, "charge": -0.25}, {"atoms": "Si2–F1", "group": "F", "length_ang": 1.697, "bond_order": 0.51, "charge": -0.65, "hydrogen_bonds_accepted": 0, "angle_from_the_leaving_atom": 89}, {"atoms": "Si2–F3", "group": "F", "length_ang": 1.728, "bond_order": 0.47, "charge": -0.64, "hydrogen_bonds_accepted": 1, "angle_from_the_leaving_atom": 86}, {"atoms": "Si2–Si4", "group": "SiH₃", "length_ang": 2.343, "bond_order": 0.9, "charge": 0.29, "angle_from_the_leaving_atom": 108}, {"atoms": "Si2–F6", "group": "F", "length_ang": 1.639, "bond_order": 0.6, "charge": -0.6, "hydrogen_bonds_accepted": 0, "angle_from_the_leaving_atom": 129}, {"atoms": "Si2–O9", "group": "OH₂", "length_ang": 1.731, "bond_order": 0.57, "charge": -0.72, "hydrogen_bonds_accepted": 0, "angle_from_the_leaving_atom": 15}]}, {"point": "saddle 2", "what": "Between the two ends of its descents, H23 moves from O9 to O10 and H25 moves from O10 to Si5.", "unstable_mode_per_cm": "684i", "that_mode_mostly_changes": ["O10–H23", "O9–H23"], "free_energy_at_25_C_kJ_per_mol": {"ωB97M-V": 49.0, "PBE0-D3(BJ)": 51.9, "r²SCAN-D4": 38.4, "LC-ωPBE-D3(BJ)": 68.6, "CCSD(T)": 66.0, "ωB97M-V in C-PCM": 45.4}, "energy_without_thermal_terms_by_ωB97M-V_kJ_per_mol": -10.0, "note": "By ωB97M-V, with the thermal terms, it lies under a neighbouring minimum, and so is no barrier from that side.", "centre": "Si2", "centre's_charge": 1.66, "centre's_neighbours": [{"atoms": "Si2–Si5", "group": "SiH₃, which leaves", "length_ang": 5.906, "bond_order": 0, "charge": -0.17}, {"atoms": "Si2–F1", "group": "F", "length_ang": 1.705, "bond_order": 0.5, "charge": -0.65, "hydrogen_bonds_accepted": 0, "angle_from_the_leaving_atom": 91}, {"atoms": "Si2–F3", "group": "F", "length_ang": 1.741, "bond_order": 0.45, "charge": -0.64, "hydrogen_bonds_accepted": 1, "angle_from_the_leaving_atom": 87}, {"atoms": "Si2–Si4", "group": "SiH₃", "length_ang": 2.345, "bond_order": 0.89, "charge": 0.28, "angle_from_the_leaving_atom": 108}, {"atoms": "Si2–F6", "group": "F", "length_ang": 1.643, "bond_order": 0.6, "charge": -0.6, "hydrogen_bonds_accepted": 0, "angle_from_the_leaving_atom": 130}, {"atoms": "Si2–O9", "group": "OH₂", "length_ang": 1.708, "bond_order": 0.61, "charge": -0.77, "hydrogen_bonds_accepted": 0, "angle_from_the_leaving_atom": 16}], "other_changing_bonds": [{"atoms": "Si5–H25", "length_ang": 2.072, "bond_order": 0.34}, {"atoms": "O9–H23", "length_ang": 1.167, "bond_order": 0.45}, {"atoms": "O10–H23", "length_ang": 1.253, "bond_order": 0.38}, {"atoms": "O10–H25", "length_ang": 1.084, "bond_order": 0.57}], "other_imaginary_modes_counted_as_real_per_cm": ["14i"]}, {"point": "the products' complex", "molecules": "Si₂H₄OF₃⁻ + SiH₄ + NH₄⁺ + 2 H₂O", "free_energy_at_25_C_kJ_per_mol": {"ωB97M-V": -121.3, "PBE0-D3(BJ)": -96.4, "r²SCAN-D4": -112.0, "LC-ωPBE-D3(BJ)": -104.9, "CCSD(T)": -110.4, "ωB97M-V in C-PCM": -128.0}, "energy_without_thermal_terms_by_ωB97M-V_kJ_per_mol": -189.4, "centre": "Si2", "centre's_charge": 1.65, "centre's_neighbours": [{"atoms": "Si2–Si5", "group": "SiH₄, which leaves", "length_ang": 4.473, "bond_order": 0, "charge": 0.57}, {"atoms": "Si2–F1", "group": "F", "length_ang": 1.719, "bond_order": 0.49, "charge": -0.66, "hydrogen_bonds_accepted": 0}, {"atoms": "Si2–F3", "group": "F", "length_ang": 1.648, "bond_order": 0.59, "charge": -0.61, "hydrogen_bonds_accepted": 0}, {"atoms": "Si2–Si4", "group": "SiH₃", "length_ang": 2.348, "bond_order": 0.88, "charge": 0.25}, {"atoms": "Si2–F6", "group": "F", "length_ang": 1.754, "bond_order": 0.44, "charge": -0.63, "hydrogen_bonds_accepted": 1}, {"atoms": "Si2–O9", "group": "OH", "length_ang": 1.681, "bond_order": 0.68, "charge": -0.88, "hydrogen_bonds_accepted": 1}], "imaginary_modes_counted_as_real_per_cm": ["13i"]}], "barrier": {"at_25_C_kJ_per_mol": {"ωB97M-V": 61.5, "PBE0-D3(BJ)": 73.1, "r²SCAN-D4": 63.8, "LC-ωPBE-D3(BJ)": 87.7, "CCSD(T)": 72.0, "ωB97M-V in C-PCM": 60.1}, "range_over_the_methods_kJ_per_mol": 27.6, "that_range_as_percent_of_ωB97M-V's_barrier": 45, "by_ωB97M-V_it_runs": "from intermediate 1 to saddle 1", "its_parts_by_ωB97M-V_kJ_per_mol": {"energy_in_a_vacuum": 160.5, "the_continuum": -95.1, "zero_point_energy": -4.2, "thermal_enthalpy": -0.6, "minus_T_times_entropy": 0.9}, "the_same_rise_by_the_structures'_B3LYP-D4_kJ_per_mol": 80.2}, "rates": [{"celsius": 25, "barrier_by_ωB97M-V_kJ_per_mol": 61.5, "log10_of_the_rate_per_second_with_1_mol_per_L_of_etchant_with_its_parts_together": {"ωB97M-V": 2.0, "PBE0-D3(BJ)": 0.0, "r²SCAN-D4": 1.6, "LC-ωPBE-D3(BJ)": -2.6, "CCSD(T)": 0.2, "ωB97M-V in C-PCM": 2.3}}, {"celsius": 80, "barrier_by_ωB97M-V_kJ_per_mol": 71.0, "log10_of_the_rate_per_second_with_1_mol_per_L_of_etchant_with_its_parts_together": {"ωB97M-V": 2.4, "PBE0-D3(BJ)": 0.4, "r²SCAN-D4": 1.8, "LC-ωPBE-D3(BJ)": -1.8, "CCSD(T)": 0.5, "ωB97M-V in C-PCM": 3.2}}], "another_path": {"mechanism": "associative: the centre takes a new group, and the bond breaks afterwards", "points": ["the reactants' complex", "held point 1", "intermediate 1", {"point": "held point 2", "what": "No lower saddle was found for this part, in which Si2–Si5 breaks. In its place this is the structure relaxed with Si2–Si5 held apart, from which DFT falls to the bonded side when it's let go.", "force_left_on_that_bond_eV_per_ang": 0.07, "free_energy_at_25_C_kJ_per_mol": {"ωB97M-V": 58.4, "PBE0-D3(BJ)": 71.3, "r²SCAN-D4": 64.7, "LC-ωPBE-D3(BJ)": 85.9, "CCSD(T)": 67.6, "ωB97M-V in C-PCM": 50.5}, "energy_without_thermal_terms_by_ωB97M-V_kJ_per_mol": -10.3, "centre": "Si2", "centre's_charge": 1.64, "centre's_neighbours": [{"atoms": "Si2–Si5", "group": "SiH₃, which leaves", "length_ang": 3.818, "bond_order": 0.05, "charge": -0.3}, {"atoms": "Si2–F1", "group": "F", "length_ang": 1.613, "bond_order": 0.63, "charge": -0.58, "hydrogen_bonds_accepted": 0, "angle_from_the_leaving_atom": 179}, {"atoms": "Si2–F3", "group": "F", "length_ang": 1.616, "bond_order": 0.62, "charge": -0.59, "hydrogen_bonds_accepted": 0, "angle_from_the_leaving_atom": 79}, {"atoms": "Si2–Si4", "group": "SiH₃", "length_ang": 2.326, "bond_order": 0.94, "charge": 0.34, "angle_from_the_leaving_atom": 67}, {"atoms": "Si2–F6", "group": "F", "length_ang": 1.605, "bond_order": 0.64, "charge": -0.57, "hydrogen_bonds_accepted": 0, "angle_from_the_leaving_atom": 75}]}, {"point": "intermediate 3", "what": "an intermediate with the bond broken and a new group on the centre", "molecules": "Si₂H₃F₃ + SiH₃⁻ + NH₄⁺ + 3 H₂O", "free_energy_at_25_C_kJ_per_mol": {"ωB97M-V": 56.3, "PBE0-D3(BJ)": 70.3, "r²SCAN-D4": 61.1, "LC-ωPBE-D3(BJ)": 85.3, "CCSD(T)": 69.0, "ωB97M-V in C-PCM": 49.5}, "energy_without_thermal_terms_by_ωB97M-V_kJ_per_mol": -18.6, "centre": "Si2", "centre's_charge": 1.65, "centre's_neighbours": [{"atoms": "Si2–Si5", "group": "SiH₃, which leaves", "length_ang": 4.04, "bond_order": 0, "charge": -0.28}, {"atoms": "Si2–F1", "group": "F", "length_ang": 1.61, "bond_order": 0.64, "charge": -0.58, "hydrogen_bonds_accepted": 0, "angle_from_the_leaving_atom": 163}, {"atoms": "Si2–F3", "group": "F", "length_ang": 1.616, "bond_order": 0.62, "charge": -0.59, "hydrogen_bonds_accepted": 0, "angle_from_the_leaving_atom": 92}, {"atoms": "Si2–Si4", "group": "SiH₃", "length_ang": 2.326, "bond_order": 0.94, "charge": 0.36, "angle_from_the_leaving_atom": 69}, {"atoms": "Si2–F6", "group": "F", "length_ang": 1.603, "bond_order": 0.64, "charge": -0.57, "hydrogen_bonds_accepted": 0, "angle_from_the_leaving_atom": 62}]}, {"point": "held point 3", "what": "No lower saddle was found for this part, in which Si2–O9 forms. In its place this is the structure relaxed with Si2–O9 held apart, from which DFT falls to the bonded side when it's let go.", "force_left_on_that_bond_eV_per_ang": 0.04, "free_energy_at_25_C_kJ_per_mol": {"ωB97M-V": 61.2, "PBE0-D3(BJ)": 72.6, "r²SCAN-D4": 66.1, "LC-ωPBE-D3(BJ)": 85.9, "CCSD(T)": 70.2, "ωB97M-V in C-PCM": 58.3}, "energy_without_thermal_terms_by_ωB97M-V_kJ_per_mol": -6.7, "centre": "Si2", "centre's_charge": 1.65, "centre's_neighbours": [{"atoms": "Si2–Si5", "group": "SiH₃, which leaves", "length_ang": 3.848, "bond_order": 0.04, "charge": -0.29}, {"atoms": "Si2–F1", "group": "F", "length_ang": 1.613, "bond_order": 0.63, "charge": -0.58, "hydrogen_bonds_accepted": 0, "angle_from_the_leaving_atom": 178}, {"atoms": "Si2–F3", "group": "F", "length_ang": 1.603, "bond_order": 0.64, "charge": -0.57, "hydrogen_bonds_accepted": 0, "angle_from_the_leaving_atom": 79}, {"atoms": "Si2–Si4", "group": "SiH₃", "length_ang": 2.334, "bond_order": 0.93, "charge": 0.36, "angle_from_the_leaving_atom": 71}, {"atoms": "Si2–F6", "group": "F", "length_ang": 1.607, "bond_order": 0.64, "charge": -0.58, "hydrogen_bonds_accepted": 0, "angle_from_the_leaving_atom": 75}, {"atoms": "Si2–O9", "group": "OH₂", "length_ang": 3.369, "bond_order": 0, "charge": -0.82, "hydrogen_bonds_accepted": 0, "angle_from_the_leaving_atom": 90}]}, "intermediate 2", "saddle 2", "the products' complex"], "barrier_at_25_C_kJ_per_mol": {"ωB97M-V": 63.0, "PBE0-D3(BJ)": 72.6, "r²SCAN-D4": 66.1, "LC-ωPBE-D3(BJ)": 85.9, "CCSD(T)": 70.2, "ωB97M-V in C-PCM": 64.4}}, "net_reaction": {"about": "That bond's reaction with the neutral reagent, between separate molecules in the continuum with no explicit water, each at 1 mol/L but for water, which is pure. Against eight measured equilibria, ωB97M-V's net reactions are 28 kJ/mol (109%) too favourable for the four in which HF replaces a borate's OH, and 6 (47%) off on average for the rest. Against the NBS tables (Wagman et al., J. Phys. Chem. Ref. Data 11, Suppl. 2, 1982), ωB97M-V in SMD hydrates a lone HF 14 kJ/mol (43%) too weakly, and a water 4 kJ/mol (16%) too strongly, which by itself makes the side with HF too high.", "smiles": "F + F[Si](F)([SiH3])[SiH3] >> F[Si](F)(F)[SiH3] + [SiH4]", "free_energy_at_25_C_kJ_per_mol": {"ωB97M-V": -158.3, "PBE0-D3(BJ)": -135.7, "r²SCAN-D4": -154.2, "LC-ωPBE-D3(BJ)": -142.3, "CCSD(T)": -155.2, "ωB97M-V in C-PCM": -159.9}, "energy_without_thermal_terms_by_ωB97M-V_kJ_per_mol": -152.3}, "other_saddles_or_held_points": {"about": "These are the structures' own B3LYP-D4 energies, with no thermal terms, above the reactants' complex. None is on the paths above.", "list": [{"between": ["the products' complex", "intermediate 3"], "is_a_saddle": true, "energy_kJ_per_mol": 67.6, "changing_bonds_ang": ["Si–O 2.68", "Si–H 1.82", "O–H 1.27"]}]}, "starts_in_the_search": 7781, "series": ["Si–SiH₃, with F or SiH₃ on the centre, in which what changes is the number of SiH₃ groups on the centre", "Si(SiH₃)–SiH₃, with H or F on the centre, in which what changes is the number of F groups on the centre", "Si(SiH₃)–SiH₃, with OH or F on the centre, in which what changes is the number of F groups on the centre", "MF₂ with two M′H₃ groups, one of which leaves, in which what changes is the elements M and M′", "Si(SiH₃)F₂–SiH₃ with each etchant"], "structures_ang": {"the separate cluster": ["F 0.910 0.989 1.767", "Si 0.670 0.075 0.439", "F 2.112 -0.649 0.212", "Si 0.292 1.518 -1.384", "Si -0.909 -1.588 0.980", "H 1.452 2.432 -1.536", "H -0.944 2.298 -1.127", "H 0.124 0.700 -2.611", "H -2.196 -0.929 1.316", "H -0.420 -2.374 2.141", "H -1.090 -2.474 -0.197"], "the reactants' complex": ["F -0.558 -0.311 -0.943", "Si -1.788 0.603 -0.378", "F -2.535 0.947 -1.811", "Si -1.019 2.677 0.409", "Si -3.330 -0.709 0.810", "F 1.896 -0.609 1.388", "N 1.481 -2.366 -0.522", "O -0.572 -0.052 1.795", "O 2.851 1.036 -0.385", "O 2.411 -0.584 -2.549", "H -1.569 2.923 1.766", "H 0.464 2.681 0.473", "H -1.459 3.781 -0.487", "H -2.810 -2.092 0.957", "H -4.632 -0.768 0.090", "H -3.564 -0.119 2.151", "H 1.642 -1.725 0.311", "H 2.033 -3.224 -0.433", "H 0.488 -2.609 -0.588", "H 1.768 -1.845 -1.379", "H -0.659 0.438 2.625", "H 0.408 -0.234 1.674", "H 2.300 1.833 -0.369", "H 2.480 0.452 0.336", "H 2.565 0.091 -1.839", "H 1.707 -0.214 -3.102"], "held point 1": ["F -2.660 1.301 1.843", "Si -1.359 0.459 2.356", "F -1.720 0.167 3.926", "Si 0.489 1.915 2.365", "Si -1.369 -1.638 1.285", "F 0.880 0.012 0.005", "N 0.926 -1.806 -1.886", "O -1.151 -0.505 -3.331", "O 3.217 1.125 -0.383", "O -1.009 1.270 -1.255", "H 0.275 2.868 3.490", "H 1.739 1.163 2.623", "H 0.578 2.691 1.107", "H -1.611 -1.510 -0.169", "H -0.099 -2.355 1.550", "H -2.485 -2.424 1.880", "H 0.978 -1.118 -1.076", "H 0.713 -2.748 -1.542", "H 1.815 -1.830 -2.394", "H 0.163 -1.482 -2.522", "H -2.018 -0.936 -3.304", "H -1.186 0.191 -2.626", "H 2.329 0.721 -0.194", "H 3.526 1.454 0.474", "H -0.711 2.168 -1.462", "H -0.253 0.847 -0.760"], "intermediate 1": ["F -0.123 -1.363 0.917", "Si 0.621 0.057 1.362", "F 2.119 -0.555 0.627", "Si 1.716 0.071 3.444", "Si 0.517 1.893 -0.111", "F -0.922 0.593 2.062", "N -2.050 -1.383 -1.232", "O -3.193 0.494 0.552", "O 2.223 -1.198 -2.010", "O -0.177 -0.441 -3.089", "H 2.244 -1.287 3.765", "H 2.890 0.988 3.388", "H 0.864 0.506 4.584", "H 0.585 3.152 0.686", "H 1.616 1.944 -1.113", "H -0.775 1.925 -0.851", "H -1.508 -1.968 -0.586", "H -2.750 -1.957 -1.713", "H -2.522 -0.638 -0.668", "H -1.390 -0.964 -1.933", "H -2.417 0.595 1.145", "H -3.339 1.378 0.181", "H 2.982 -0.734 -2.396", "H 2.241 -0.964 -1.057", "H -0.164 0.516 -3.239", "H 0.714 -0.659 -2.715"], "saddle 1": ["F 2.096 1.883 0.940", "Si 1.588 0.987 -0.314", "F 2.108 1.880 -1.558", "Si 2.618 -1.090 -0.256", "Si 0.501 -0.887 -3.051", "F 0.006 1.270 -0.290", "N -2.680 0.755 0.677", "O -0.990 1.706 2.780", "O 0.486 -0.568 1.959", "O -1.181 -1.465 -0.163", "H 3.358 -1.260 -1.530", "H 3.617 -1.052 0.853", "H 1.691 -2.210 -0.027", "H 0.721 -2.266 -3.663", "H -0.667 -0.457 -3.934", "H 1.600 -0.156 -3.806", "H -2.126 1.158 1.463", "H -3.624 0.521 1.001", "H -2.197 -0.104 0.322", "H -2.748 1.444 -0.079", "H -1.341 1.795 3.680", "H -0.523 2.539 2.605", "H -0.144 -0.995 1.343", "H -0.006 0.197 2.321", "H -1.542 -2.353 -0.305", "H -0.620 -1.271 -0.967"], "intermediate 2": ["F 0.077 -1.850 -2.601", "Si -0.545 -0.308 -2.263", "F -1.041 1.289 -1.826", "Si -2.745 -1.050 -1.945", "Si 2.273 -0.400 3.027", "F -0.013 0.259 -3.706", "N -1.806 2.232 0.715", "O 2.232 -2.025 -0.273", "O 0.625 -0.195 -0.992", "O 0.915 1.551 0.811", "H -3.684 -0.247 -2.775", "H -3.122 -0.836 -0.520", "H -2.950 -2.487 -2.267", "H 1.496 -1.084 4.145", "H 3.549 -0.117 3.811", "H 2.775 -1.693 2.364", "H -0.803 2.069 0.960", "H -1.899 2.018 -0.291", "H -2.071 3.206 0.898", "H -2.410 1.605 1.259", "H 1.852 -2.917 -0.326", "H 2.415 -1.881 0.680", "H 0.722 0.580 -0.305", "H 1.256 -0.975 -0.739", "H 1.351 1.007 1.571", "H 1.551 2.252 0.588"], "saddle 2": ["F 0.064 -1.844 -2.614", "Si -0.544 -0.299 -2.228", "F -1.078 1.302 -1.799", "Si -2.742 -1.048 -1.906", "Si 2.219 -0.405 2.991", "F -0.034 0.284 -3.677", "N -1.809 2.259 0.713", "O 2.323 -2.033 -0.332", "O 0.613 -0.175 -0.978", "O 0.923 1.443 0.790", "H -3.676 -0.302 -2.795", "H -3.156 -0.763 -0.503", "H -2.938 -2.501 -2.153", "H 1.390 -1.046 4.091", "H 3.442 -0.028 3.809", "H 2.774 -1.695 2.382", "H -0.832 2.082 1.021", "H -1.845 2.007 -0.290", "H -2.055 3.247 0.843", "H -2.460 1.671 1.246", "H 1.990 -2.941 -0.412", "H 2.486 -1.907 0.624", "H 0.749 0.649 -0.164", "H 1.243 -0.944 -0.787", "H 1.375 0.866 1.589", "H 1.574 2.121 0.540"], "the products' complex": ["F -1.315 1.634 -2.767", "Si -0.974 0.118 -2.033", "F -1.689 -0.660 -3.299", "Si 1.344 0.491 -2.017", "Si 0.513 2.887 1.149", "F -0.678 -1.444 -1.294", "N -1.620 -0.817 1.718", "O 1.096 -1.479 2.059", "O -1.990 0.455 -0.736", "O 1.270 -2.998 -0.216", "H 2.063 -0.613 -2.716", "H 1.842 0.498 -0.612", "H 1.768 1.771 -2.644", "H 0.068 2.952 -0.263", "H 0.132 1.582 1.736", "H 1.986 3.047 1.211", "H -1.758 -0.323 0.804", "H -1.942 -0.216 2.484", "H -0.606 -1.050 1.861", "H -2.171 -1.681 1.723", "H 1.239 -2.044 2.833", "H 1.258 -2.065 1.278", "H -0.133 3.981 1.918", "H -2.376 1.343 -0.746", "H 2.084 -2.889 -0.730", "H 0.592 -2.482 -0.702"], "held point 2": ["F 2.675 1.677 0.514", "Si 1.912 0.268 0.705", "F 3.147 -0.774 0.729", "Si 0.721 0.141 2.699", "Si 0.055 -3.045 1.091", "F 1.235 -0.010 -0.723", "N -1.682 -0.343 -0.317", "O -0.294 2.035 0.429", "O -0.169 2.674 -2.216", "O -0.932 0.120 -3.075", "H 1.088 1.370 3.458", "H 1.196 -1.039 3.458", "H -0.739 0.113 2.505", "H -0.540 -3.668 2.352", "H 1.503 -3.452 1.347", "H -0.287 -4.188 0.136", "H -1.368 0.564 0.081", "H -1.508 -0.318 -1.340", "H -1.125 -1.130 0.122", "H -2.680 -0.486 -0.134", "H -0.216 2.382 -0.495", "H -0.551 2.789 0.980", "H 0.728 2.860 -2.532", "H -0.394 1.792 -2.593", "H -0.196 -0.433 -3.384", "H -1.579 0.100 -3.797"], "intermediate 3": ["F 1.965 2.187 0.921", "Si 1.608 1.274 -0.357", "F 2.084 2.212 -1.584", "Si 2.772 -0.739 -0.397", "Si -0.166 -1.362 -2.853", "F 0.011 1.330 -0.480", "N -2.756 0.851 0.695", "O -0.991 1.735 2.709", "O 0.579 -0.287 1.715", "O -1.344 -1.537 0.226", "H 3.700 -0.707 -1.554", "H 3.563 -0.799 0.858", "H 1.857 -1.893 -0.494", "H -0.809 -0.742 -4.095", "H 1.003 -0.374 -2.758", "H 0.610 -2.459 -3.582", "H -2.179 1.301 1.446", "H -3.723 0.736 1.014", "H -2.335 -0.083 0.476", "H -2.747 1.438 -0.146", "H -0.550 2.580 2.532", "H -0.339 1.043 2.438", "H 1.039 -0.866 2.341", "H -0.091 -0.855 1.258", "H -1.713 -2.413 0.417", "H -1.048 -1.570 -0.746"], "held point 3": ["F 0.128 3.375 -1.361", "Si -0.358 1.844 -1.216", "F -0.027 1.505 0.315", "Si 0.557 0.582 -2.953", "Si -1.638 -1.776 -0.971", "F -1.961 1.955 -1.262", "N -1.618 -0.176 2.105", "O 1.055 -0.066 3.096", "O 2.785 0.740 -0.717", "O 1.468 -1.316 0.598", "H -0.498 0.499 -3.993", "H 0.960 -0.765 -2.510", "H 1.701 1.354 -3.490", "H -3.004 -2.397 -0.698", "H -1.999 -1.070 -2.270", "H -0.974 -2.999 -1.590", "H -1.511 -0.635 1.156", "H -0.679 -0.090 2.549", "H -2.033 0.755 1.988", "H -2.233 -0.747 2.695", "H 1.281 -0.526 3.920", "H 2.334 0.006 -0.233", "H 1.471 0.808 3.170", "H 2.890 1.438 -0.054", "H 1.352 -0.935 1.494", "H 0.554 -1.362 0.232"]}, "run_times": ["search by a learned potential (OrbMol-v2) plus a model of solvation (26 atoms): 870 s on 32 vCPUs (AMD EPYC).", "convergence of saddles, with the descents to their ends, by B3LYP-D4 in C-PCM water, in PySCF, 6 runs (26 atoms): 374 to 1,417 s each on 8 vCPUs (AMD EPYC).", "relaxation of the lowest candidates by B3LYP-D4 in C-PCM water, in PySCF, 6 runs (26 atoms): 63 to 477 s each on 8 vCPUs (AMD EPYC, Intel Xeon).", "vibrations by B3LYP-D4 in C-PCM water, in PySCF, 10 runs (26 atoms): 637 to 843 s each on 16 vCPUs (AMD EPYC, Intel Xeon).", "search by a learned potential (OrbMol-v2) plus a model of solvation, 2 runs (11 to 15 atoms): 17 to 397 s each on 16 vCPUs (AMD EPYC).", "relaxation of the lowest candidates by B3LYP-D4 in C-PCM water, in PySCF, 5 runs (2 to 15 atoms): 12 to 152 s each on 4 vCPUs (AMD EPYC).", "vibrations by B3LYP-D4 in C-PCM water, in PySCF, 5 runs (2 to 15 atoms): 7 to 250 s each on 4 vCPUs (AMD EPYC, Intel Xeon).", "search by a learned potential (OrbMol-v2) plus a model of solvation, 3 runs (2 to 8 atoms): 11 to 22 s each on 4 vCPUs (AMD EPYC).", "def2-TZVPD single points in PySCF, in four functionals in SMD water, and in ωB97M-V also in C-PCM and a vacuum, 15 runs (2 to 26 atoms): 11 to 1,096 s each on 4 vCPUs (AMD EPYC, Intel Xeon)."]}